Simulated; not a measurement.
{"formula": "Pr2NCl3", "space_group": "Ibam", "property": "orbital make-up of the electronic states", "method": {"name": "r²SCAN, with Löwdin's projections of the states", "program": "our DFT code", "known_error": "In our tests on 61 crystals, our DFT code and VASP agreed within 0.05 eV on a centre and 1 point on a share nine times in ten, but another choice of orbitals often changes a share by 10 to 60% of itself, and typically moves a centre by 0.1 eV, or by 0.3 for an early metal's d and 0.7 for a metal's p."}, "notes": ["Our DFT code projects the states on free atoms' orbitals, made orthogonal by Löwdin's method, and our own script averages over energy, so counts and shares are approximate.", "A shell's centre is the mean energy of the middle 80% of its filled states, over all its element's atoms, and its marks are the means around their 10% and 90% points. Its count includes its share of the bonds, so a formally empty shell has one too.", "What a shell has below the lowest energy that is counted, as in the 2s bands of N, O and F, is left out, so its count can be short.", "Energies are from the valence-band top, and states are counted down to −12 eV. A shell may have gaps between its marks, so its centre is a mean and needn't be a level. Weight in a distant band can pull a mark far out, and the centre too.", "The shares of the highest filled and the lowest empty state are means over any states that are degenerate with them. Those within 0.3 eV can differ, since a flatter band nearby can outweigh that state.", "The rest of the states lies in shells that aren't named, such as most elements' outer s, or in no orbital, as between the atoms. Most metals' empty p shells aren't projected on, so their neighbours' counts and shares take in part of that weight.", "The d shell of Pr is wide enough to take in part of the neighbours' states, so its weight in the filled states can be too high.", "The remaining notes are on the crystal's structure and ground state.", "Pr is calculated as trivalent, with its 4f electrons held in the core, so their moment and levels are left out. Its PAW file is pslibrary's, regenerated with an added f projector that was set by agreement with VASP.", "The gap in r²SCAN is usually too narrow, but the 4f levels that are left out, above all Pr's and Tb's, can really lie inside a wide gap, and make the real one narrower still."], "structure": {"cell": {"a": 6.882, "b": 13.656, "c": 6.196}, "sites": [["Pr", "8j", 0.1769, 0.0933, 0], ["N", "4a", 0, 0, 0.25], ["Cl", "4b", 0.5, 0, 0.25], ["Cl", "8j", 0.1805, 0.7987, 0]], "relaxed_in": "r²SCAN", "starting_structure": "a calculated one from the Materials Project"}, "values": {"filled_shells": {"Pr 5d": {"electrons_per_atom": 1.5, "centre_eV": -2.05, "lower_mark_eV": -7.0, "upper_mark_eV": -0.3}, "N 2p": {"electrons_per_atom": 4.0, "centre_eV": -0.49, "lower_mark_eV": -1.4, "upper_mark_eV": -0.1}, "Cl 3p": {"electrons_per_atom": 5.5, "centre_eV": -2.8, "lower_mark_eV": -3.9, "upper_mark_eV": -1.6}}, "shares_within_0.3_eV_of_the_valence_band_top_percent": {"N 2p": 63, "Pr 5d": 17, "Cl 3p": 15, "the rest": 4}, "shares_within_0.3_eV_of_the_conduction_band_bottom_percent": {"Pr 5d": 89, "Cl 3p": 3, "N 2p": 1, "the rest": 7}, "shares_of_the_highest_filled_state_percent": {"N 2p": 60, "Cl 3p": 22, "Pr 5d": 13, "the rest": 5}, "shares_of_the_lowest_empty_state_percent": {"Pr 5d": 86, "Cl 3p": 6, "the rest": 7}}, "ground_state": {"method": "r²SCAN", "program": "our DFT code", "energy_above_hull_meV_per_atom": 0, "magnetic_order_without_4f_moments": "none"}, "run_times": {"this_property": ["Our DFT code, r²SCAN single point with density of states (12 atoms, 5×5×5 k-mesh, 10×10×10 k-mesh for the density of states): 37 s on 16 vCPUs (Intel Xeon)."]}}